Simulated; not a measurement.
{"formula": "Al2Ge2O7", "space_group": "C2/c", "property": "point defect", "of": {"defect": "Mg on Al's site"}, "method": {"name": "DD-RSH-CAM supercell at one k-point, with the atoms held where r²SCAN left them after a search in PBEsol, and corrected for its size", "program": "VASP 6.6.1, with our DFT code for the band gap and the permittivities, and pydefect 0.10.1 for the correction", "known_error": "Four deep acceptors' levels were 0.4 to 1.2 eV deeper than measured."}, "notes": ["Charges from +3 to −1 were calculated, in a supercell of 88 atoms whose images lie 9.8 Å apart. There, at one mean-value k-point, away from Γ, VASP relaxed 19 defect structures with PBEsol, and then, with r²SCAN, the best at each charge that the defect held. A relaxation stops, often at its first step in the second functional, once it is predicted to gain under 4 meV more in the first or 8 meV in the second, and that gain is counted. One that runs out of steps may have up to 50 meV left. The size correction (after Kumagai and Oba) uses a static permittivity of 6.1 to 9.1 by axis.", "This Mg has no valence electron left to give once the defect's charge is −1, so at +3 the further holes are on the host's atoms, some of which may have formed a new bond. Only the nearest neighbours are listed, so longer bonds may be left out.", "The remaining notes are on the crystal's structure and ground state.", "The gap in r²SCAN is typically 20 to 30% too narrow, by our tests."], "caution": "Some of these results are doubtful; see the notes after them.", "values": {"host_band_gap_eV": 7.94, "stable_charges": null, "transition_levels": [{"charges": "+3/+2", "above_valence_band_eV": 2.14, "below_conduction_band_eV": 5.8}, {"charges": "+2/0", "above_valence_band_eV": null, "below_conduction_band_eV": null}, {"charges": "0/-1", "above_valence_band_eV": 3.17, "below_conduction_band_eV": 4.77}]}, "structure": {"cell": {"a": 7.159, "b": 7.742, "c": 9.716, "beta": 110.5}, "sites": [["Al", "8f", 0.1706, 0.0769, 0.4788], ["Ge", "8f", 0.2406, 0.2518, 0.7945], ["O", "4e", 0, 0.6657, 0.25], ["O", "8f", 0.1008, 0.0831, 0.1026], ["O", "8f", 0.2111, 0.2723, 0.3714], ["O", "8f", 0.2135, 0.4314, 0.1016]], "relaxed_in": "r²SCAN", "starting_structure": "a measured one from the Crystallography Open Database"}, "ground_state": {"method": "r²SCAN", "program": "our DFT code", "energy_above_hull_meV_per_atom": 28, "magnetic_order": "none"}, "notes_on_the_results": {"notes": ["VASP then ran DD-RSH-CAM on five of the defect's structures and on the perfect cell, with the atoms held. Those are the states that were stable in r²SCAN or might become so, and the hybrid hasn't tested any other charge. The valence-band top is the perfect cell's highest level, moved by r²SCAN's step from its k-point to the true top, and the gap of 7.9 eV is DD-RSH-CAM's by our DFT code. DD-RSH-CAM's share of exact exchange falls from 100% at short range to 34% at long range, which is the inverse of the crystal's electronic permittivity, and is half way between at 0.3 Å.", "The study in r²SCAN has these doubts. The closed shell at a charge of +1 came out unstable beside a stable open one, from whose structure it wasn't started. So a lower form or spin of it may have been missed, and its energy and levels aren't settled. The hybrid ran only on its structures, so a level beside a charge of +1 isn't settled here either.", "As the Fermi level rises through the gap, the defect's charge seems to go from +3 to +2, then 0, then −1. (+3/+2) lies 2.14 eV above the valence-band top and 5.80 eV below the conduction-band bottom. (+2/0) isn't settled, and came out 2.19 eV above the valence-band top and 5.76 eV below the conduction-band bottom. It takes more than one electron at once (negative U), and there the charge +1 lies 0.69 eV higher. (0/−1) lies 3.17 eV above the valence-band top and 4.77 eV below the conduction-band bottom.", "Counting from the valence-band top, the study from r²SCAN's energies, in HSE06's gap of 5.6 eV, has (+3/+2) at 0.66 eV; (+2/0) at 0.71 eV; (0/−1) at 1.36 eV. That puts (+3/+2) 4.96 eV, (+2/0) 4.91 eV and (0/−1) 4.26 eV below HSE06's conduction-band bottom. Not all of that study's levels are settled.", "At a charge of −1, it has 5 O at 1.87 to 2.02 Å, where Al had 5 O at 1.74 to 1.92 Å. At a charge of 0, with one unpaired electron and 89% of the atoms' spin on one O, it has 5 O at 1.92 to 1.99 Å, where Al had 5 O at 1.74 to 1.92 Å. At a charge of +2, with one unpaired electron and 73% of the atoms' spin on one O, it has 5 O at 1.90 to 2.27 Å, where Al had 5 O at 1.74 to 1.92 Å (of which 2 O are now 2.92 to 3.17 Å away), and lies 1.3 Å off the site, and one O atom has moved 2.1 Å off its site. At a charge of +3, it has 5 O at 1.91 to 2.28 Å, where Al had 5 O at 1.74 to 1.92 Å (of which 2 O are now 3.10 to 3.21 Å away), and lies 1.3 Å off the site, and one O atom has moved 2.2 Å off its site.", "At a charge of +2, DD-RSH-CAM leaves a force of 2.6 eV/Å, net of any in the perfect cell, on an atom, so that state might gain up to some tenths of an eV by relaxing.", "In the study in r²SCAN, the last hole at a charge of +3 is bound hardly more deeply, if at all, than one that traps itself in the perfect crystal, which gains 1.00 eV with its self-interaction avoided. So it may belong or pass to the host, and that charge may not be stable. In our tests on nine oxides of Zn, Cd or main-group metals, DD-RSH-CAM's gap was always wider than the measured one, by 0.7 eV on average. So this gap may be too wide, and levels may lie nearer one edge or both than is given."]}, "run_times": {"this_property": ["Our DFT code, r²SCAN DFPT permittivity and Born charges with their ground state (22 atoms, 45 k-points, further k-points of its own for the field's response): 11 s on 16 vCPUs (AMD EPYC).", "Our DFT code, RPA@r²SCAN dielectric matrix at one q-point with its ground state (22 atoms, 3 k-points, 1,052 empty bands, 150 eV screening cutoff): 20 s on 16 vCPUs (AMD EPYC).", "Our DFT code, DD-RSH-CAM single point (22 atoms, 30 k-points): 47 s on 16 vCPUs (AMD EPYC).", "Our DFT code, DD-RSH-CAM's screened stand-in single point with band energies (22 atoms, 30 k-points, bands at 1 k-point): 60 s on 16 vCPUs (AMD EPYC).", "Our DFT code, r²SCAN single point (22 atoms, 45 k-points): 7 s on 4 vCPUs (AMD EPYC 9R45).", "Our DFT code, HSE06 single point with band energies (22 atoms, 30 k-points, bands at 1 k-point): 48 s on 16 vCPUs (AMD EPYC).", "Our DFT code, r²SCAN single point with band energies (22 atoms, 75 k-points, bands at 4 k-points): 14 s on 4 vCPUs (AMD EPYC).", "Our DFT code, r²SCAN DFPT Γ-point phonons, permittivity and Born charges with their ground state (22 atoms, 45 k-points, further k-points of its own for the field's response): 35 s on 16 vCPUs (AMD EPYC).", "pydefect, finite-size charge corrections, 24 runs: 2 to 4 s each on 4 vCPUs, summing to 57 s.", "Its runs, timed or not, include those on the perfect crystal, and the semilocal search for the defect's structures."]}}